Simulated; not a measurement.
{"formula": "Y3IrPd2In3", "space_group": "P-62m", "property": "relaxed structure and formation energy", "method": {"name": "r²SCAN", "program": "dft", "known_error": "On alloys and other crystals with few anions or none in our tests, it missed measured formation enthalpies by 0.05 eV per atom and volumes by 1.5% on average. Its competing phases and elements may have used any of our builds. Put on one zero, their energies agreed within 0.13 meV per atom in nine of ten, but about one magnetic run in fifty ended in another state."}, "notes": ["A learned potential took the relaxation's first steps, and DFT finished it. No distortion of lower symmetry was looked for, except any that an order of spins or orbitals brings, so the crystal may be unstable against one.", "The values with spin–orbit coupling rest on a further run, with no atom moved. All the others leave it out.", "The hull is built from a list of measured and predicted phases of these elements, in the same method. Most of those were relaxed by a learned potential and then loosely by DFT, which in a few left the potential's cell as it was.", "In our tests the cohesive energies of 22 transition metals missed by 0.4 eV per atom on average, and a compound carries its elements' errors in proportion.", "The states at the Fermi level are averaged over about 0.1 eV.", "Our list of phases has no other structure of this formula, so none was compared."], "structure": {"cell": {"a": 7.554, "c": 3.958}, "sites": [["Y", "3f", 0.4004, 0, 0], ["Ir", "1a", 0, 0, 0], ["Pd", "2d", "1/3", "2/3", 0.5], ["In", "3g", 0.7439, 0, 0.5]], "relaxed_in": "r²SCAN", "before_relaxation": {"source": "a calculated one from the Open Quantum Materials Database", "space_group": "P-62m", "cell": {"a": 7.593, "c": 3.978}, "sites": [["Y", "3f", 0.4012, 0, 0], ["Ir", "1a", 0, 0, 0], ["Pd", "2d", "1/3", "2/3", 0.5], ["In", "3g", 0.7443, 0, 0.5]]}}, "values": {"formation_energy_eV_per_atom": -0.85, "energy_above_hull_meV_per_atom": 24, "cohesive_energy_eV_per_atom": 4.73, "band_gap_eV": 0.0, "states_at_fermi_level_per_eV_per_atom": 0.72, "unenhanced_sommerfeld_coefficient_mJ_per_K2_per_mol_of_atoms": 1.7, "density_g_per_cm3": 8.63, "volume_Å3_per_atom": 21.73, "magnetic_order": "none", "formation_energy_with_spin_orbit_eV_per_atom": -0.848, "band_gap_with_spin_orbit_eV": 0.0, "states_at_fermi_level_with_spin_orbit_per_eV_per_atom": 0.72, "dimensions_of_bonding": 3, "is_polar": false, "nearest_neighbours_Å": {"Ir–In": 2.77, "Pd–In": 2.85, "Y–Ir": 3.02}, "neighbours": {"Y": "1 Ir at 3.02 Å, 4 Pd at 3.04 Å and 6 In (2 at 3.26 and 4 at 3.31 Å)", "Ir": "6 In at 2.77 Å and 3 Y at 3.02 Å", "Pd": "3 In at 2.85 Å and 6 Y at 3.04 Å", "In": "2 Ir at 2.77 Å, 2 Pd at 2.85 Å, 6 Y (2 at 3.26 and 4 at 3.31 Å) and 2 In at 3.35 Å"}, "shortest_distances_of_other_pairs_Å": {"Y–Y": 3.96, "Ir–Ir": 3.96, "Pd–Pd": 3.96}, "lowest_mixture_of_other_formulas": [{"formula": "YPdIn", "space_group": "P-62m", "share_of_atoms": 0.5, "formation_energy_eV_per_atom": -0.903, "structure_is_from": "the Materials Project"}, {"formula": "Y3Ir2PdIn3", "space_group": "P-62m", "share_of_atoms": 0.5, "formation_energy_eV_per_atom": -0.844, "structure_is_from": "OQMD"}], "energy_above_that_mixture_meV_per_atom": 24}, "notes_on_the_results": {"notes": ["The formation energy is relative to hcp Y (ferromagnetic in r²SCAN, unlike the real metal; the moments lower that metal by about 40 meV per Y atom), fcc Ir, fcc Pd (ferromagnetic in r²SCAN, unlike the real metal; the moments lower that metal by about 10 meV per Pd atom) and tetragonal In.", "No lower state came from starting with parallel or opposed spins."]}, "run_times": {"relaxation_and_ground_state": ["The learned potential PET-MAD, first guess at the structure, which DFT may not use (9 atoms): 11 s on 4 vCPUs (AMD EPYC).", "r²SCAN single point, 10 runs (9 atoms): from 10 s (250 k-points, light settings) to 26 s (225 k-points, spin-polarised, light settings) on 4 vCPUs (AMD EPYC), summing to 2.9 min.", "r²SCAN single point, 4 runs (18 atoms, spin-polarised, light settings): from 14 s (5×5×5 k-mesh) to 30 s (162 k-points) on 16 vCPUs (AMD EPYC), summing to 93 s.", "r²SCAN relaxation (9 atoms, 250 k-points, 6 steps): 32 s on 4 vCPUs (AMD EPYC).", "r²SCAN relaxation (9 atoms, 588 k-points, 6 steps): 19 s on 16 vCPUs (AMD EPYC).", "r²SCAN single point with band energies (9 atoms, 270 k-points, bands at 128 k-points): 16 s on 16 vCPUs (AMD EPYC).", "r²SCAN single point with density of states (9 atoms, 128 k-points, 1,024-point k-mesh for the density of states): 22 s on 4 vCPUs (AMD EPYC).", "r²SCAN+SOC single point with density of states (9 atoms, 128 k-points, 1,024-point k-mesh for the density of states): 22 s on 16 vCPUs (AMD EPYC).", "Together these used 56 vCPU-minutes."]}}